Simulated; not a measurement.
{"formula": "NbN", "space_group": "P6_3/mmc", "property": "Bader charges", "method": {"name": "r²SCAN, with Bader's analysis of the density", "program": "our DFT code", "known_error": "In our tests on over 100 crystals, our DFT code's and VASP's mean charges of an element differed by 0.01 e in the median, and by about 0.3 e at most, in perchlorates, where our DFT code's match a calculation with all the electrons."}, "notes": ["A Bader charge is not an oxidation state: in a salt it's usually smaller, and in an alloy it also counts how the atoms share the space.", "Our own script averages the atoms' charges, and gives any maximum of the density on a bond between two like atoms of a non-metal or metalloid to those atoms.", "Electrons between the atoms, as in an electride, count as an atom's unless the density has a maximum there.", "The remaining notes are on the crystal's structure and ground state.", "A real form can lie above another if it is made at high pressure or temperature. DFT can also misrank two forms, as r²SCAN puts rutile above anatase, and hcp Co above bcc."], "structure": {"cell": {"a": 2.97, "c": 5.58}, "sites": [["Nb", "2c", "1/3", "2/3", 0.25], ["N", "2a", 0, 0, 0]], "relaxed_in": "r²SCAN", "starting_structure": "a measured one from the Crystallography Open Database"}, "values": {"mean_charges_e": {"Nb": 1.66, "N": -1.66}, "mean_basin_volumes_Å3": {"Nb": 11.4, "N": 9.9}}, "ground_state": {"method": "r²SCAN", "program": "our DFT code", "energy_above_hull_meV_per_atom": 27, "magnetic_order": "none"}, "notes_on_the_results": {"notes": ["The remaining notes are on the crystal's structure and ground state.", "The crystal lies 27 meV per atom above another structure of this formula, one built by analogy with a form of TaN, in space group P-62m."]}, "run_times": {"this_property": ["Our DFT code, r²SCAN single point with Bader charges (4 atoms, 5,808 k-points): 10 s on 4 vCPUs (Intel Xeon)."]}}